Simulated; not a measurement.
{"formula": "Ca2RhIr3Ga4", "space_group": "P-4m2", "property": "Bader charges", "method": {"name": "r²SCAN, with Bader's analysis of the density", "program": "our DFT code", "known_error": "In our tests on over 100 crystals, our DFT code's and VASP's mean charges of an element differed by 0.01 e in the median, and by about 0.3 e at most, in perchlorates, where our DFT code's match a calculation with all the electrons."}, "notes": ["Sites are numbered by element in the order of the structure's list, and are given only where an element's atoms differ by 0.05 e or more.", "A Bader charge is not an oxidation state: in a salt it's usually smaller, and in an alloy it also counts how the atoms share the space.", "Our own script averages the atoms' charges, and gives any maximum of the density on a bond between two like atoms of a non-metal or metalloid to those atoms.", "Electrons between the atoms, as in an electride, count as an atom's unless the density has a maximum there.", "The values leave out spin–orbit coupling."], "structure": {"cell": {"a": 4.246, "c": 10.065}, "sites": [["Ca", "2g", 0, 0.5, 0.2394], ["Rh", "1a", 0, 0, 0], ["Ir", "1b", 0.5, 0.5, 0], ["Ir", "2g", 0, 0.5, 0.6296], ["Ga", "1c", 0.5, 0.5, 0.5], ["Ga", "1d", 0, 0, 0.5], ["Ga", "2g", 0, 0.5, 0.8746]], "relaxed_in": "r²SCAN", "starting_structure": "a calculated one from the Alexandria database"}, "values": {"mean_charges_e": {"Ca": 1.46, "Rh": -0.71, "Ir": -1.35, "Ga": 0.46}, "charges_of_unlike_sites_e": {"Ir1": -1.13, "Ir2": -1.46, "Ga1": 0.53, "Ga2": 0.53, "Ga3": 0.39}, "mean_basin_volumes_Å3": {"Ca": 13.3, "Rh": 20.3, "Ir": 26.0, "Ga": 14.1}}, "ground_state": {"method": "r²SCAN", "program": "our DFT code", "energy_above_hull_meV_per_atom": 0, "magnetic_order": "none"}, "run_times": {"this_property": ["Our DFT code, r²SCAN single point with Bader charges (10 atoms, 486 k-points): 45 s on 4 vCPUs (AMD EPYC)."]}}